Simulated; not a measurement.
{"formula": "PbWO4", "space_group": "I4_1/a", "property": "the volume at which its energy is least, and the bulk modulus", "method": {"name": "AFQMC on the volume, starting from the crystal as relaxed in r²SCAN", "program": "Our DFT code; VASP 6.6.1", "by_quantity": ["bulk modulus: AFQMC, under hydrostatic pressure; in a supercell of 12 atoms, carried to the infinite crystal by the RPA", "volume: AFQMC; in a supercell of 12 atoms, carried to the infinite crystal by the RPA"], "in_general": "Auxiliary-field quantum Monte Carlo (AFQMC), without a constraint, in a supercell of up to 168 electrons, carried to the infinite crystal by Hartree–Fock and the random-phase approximation (RPA). It takes three volumes, without vibrations. For twelve simple crystals its volumes lay 0.9% above the measurements in Goldzak et al. (2022) on average, and r²SCAN's 1.2%. Its bulk moduli missed by 2% (at most 8%), and r²SCAN's by 3%. Our DFT code does the random walk, with harder atomic datasets than a ground state's, at their own cutoff. VASP gives Hartree–Fock and the RPA. Our own scripts choose the supercells, extrapolate in the basis and the k-mesh, and add the parts.", "caveats": ["Our DFT code calculated the energy by auxiliary-field quantum Monte Carlo (AFQMC) at 13.63, 15.06 and 16.64 Å³ per atom, in a supercell of 12 atoms at one k-point, with a basis made from PBEsol's orbitals. VASP carried it to the infinite crystal by the random-phase approximation (RPA) on Hartree–Fock orbitals. The cell's shape changes as it does under a slight pressure in r²SCAN. At each volume, r²SCAN relaxed the atoms.", "The errors are judged from the walk's noise, and from our tests on other crystals against measurements and in larger supercells."]}, "notes": ["Our DFT code calculated the energy by auxiliary-field quantum Monte Carlo (AFQMC) at 13.63, 15.06 and 16.64 Å³ per atom, in a supercell of 12 atoms at one k-point, with a basis made from PBEsol's orbitals. VASP carried it to the infinite crystal by the random-phase approximation (RPA) on Hartree–Fock orbitals. The cell's shape changes as it does under a slight pressure in r²SCAN. At each volume, r²SCAN relaxed the atoms.", "The errors are judged from the walk's noise, and from our tests on other crystals against measurements and in larger supercells. The curve's shape is r²SCAN's: the volume takes only its slope from AFQMC, and the bulk modulus its curvature too."], "caution": "Some of these results are doubtful; see the notes after them.", "structure": {"origin_choice": 2, "cell": {"a": 5.482, "c": 12.029}, "sites": [["Pb", "4a", 0, 0.25, 0.125], ["W", "4b", 0, 0.25, 0.625], ["O", "16f", 0.1412, 0.0182, 0.7073]], "relaxed_in": "r²SCAN", "starting_structure": "a measured one from the Crystallography Open Database"}, "values": {"volume_by_AFQMC_in_Å³_per_atom": 14.93, "correction_by_AFQMC_to_the_volume_in_%": -0.9, "bulk_modulus_by_AFQMC_in_GPa": 73}, "notes_on_the_results": {"notes": ["Volume by AFQMC: 14.93 ± 0.50 Å³ per atom, with the atoms at rest, which is 0.9% smaller than r²SCAN's 15.06. The difference is no more than the error, so it doesn't settle which volume is the larger.", "Bulk modulus by AFQMC: 73 ± 11 GPa, at that volume. On the same path r²SCAN gives 74 GPa, at its own volume.", "From the smallest volume to the largest, AFQMC's energy changes by 7 meV per atom, and r²SCAN's by −6. Of AFQMC's, Hartree–Fock gives −88, the RPA's correlation 98 and the walk −3.", "Found in the same way, and set against r²SCAN's, the volume with Hartree–Fock alone is over 5% larger, and with the RPA on Hartree–Fock orbitals it is about 1% smaller.", "VASP's atomic dataset for W has the 4f shell in the core. In our tests of the RPA that made two programs' exact exchange differ more than usual, and the errors allow for it.", "No volume for a crystal with W was among our tests of AFQMC, so the error may be larger."], "on_the_method": {"caveats": ["No volume for a crystal with W was among our tests of AFQMC, so the error may be larger.", "VASP's atomic dataset for W has the 4f shell in the core. In our tests of the RPA that made two programs' exact exchange differ more than usual, and the errors allow for it."], "uncertainty_of_the_calculation": {"bulk modulus": "11.0 GPa", "volume": "0.5 Å³ per atom"}}}, "run_times": {"this_calculation": ["Our DFT code, PBEsol ground state (12 atoms, 18 k-points): 7 s on 4 vCPUs (Intel Xeon).", "Our DFT code, r²SCAN relaxation in a fixed cell, 5 runs (12 atoms, 200 k-points): from 3 s (1 step) to 37 s (5 steps) on 16 vCPUs, summing to 75 s.", "Our DFT code, free-projection AFQMC energy with its PBEsol orbitals, 3 runs (12 atoms, 1 k-point, 88 correlated electrons, 286 orbitals): from 14 min (statistical error of 1.2 meV per atom) to 38 min (statistical error of 1.6 meV per atom) on 32 vCPUs (AMD EPYC), summing to 73 min."]}}